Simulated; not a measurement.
{"formula": "La10Bi8O27", "space_group": "P1", "property": "effective masses", "method": {"name": "r²SCAN without spin–orbit coupling or phonons, as the bare bands' conductivity masses, averaged over each edge's carriers at 300 K", "program": "The DFT code and BoltzTraP2 26.3.1", "known_error": "In our tests against HSE06 with spin–orbit coupling, r²SCAN's mean masses were 8% off for the electrons of 12 semiconductors and 13% off for the holes of nine, which were mostly too light."}, "notes": ["A carrier's mass is the harmonic mean over directions.", "The distance to the next band is the least at one k-point, among the states within 0.1 eV of the edge.", "Spin–orbit coupling on its heavy atoms can change the masses markedly.", "Values are capped at 50 mₑ. A heavier mass is only rough, and the interpolation's noise can make it far too light.", "Coordinates of k are in the reciprocal axes of the conventional cell.", "The remaining notes are on the crystal's structure and ground state.", "The gap in r²SCAN is typically 20 to 30% too narrow, by our tests.", "With spin–orbit coupling a gap in r²SCAN is usually too narrow, so it needn't be nearer the real one than the gap without."], "caution": "The crystal's structure or ground state is in some doubt; see the notes after the results.", "structure": {"cell": {"a": 8.222, "b": 10.399, "c": 10.429, "alpha": 70.92, "beta": 78.59, "gamma": 78.57}, "sites": [["La", "1a", 0, 0, 0], ["La", "1a", 0.0014, 0.6818, 0.3094], ["La", "1a", 0.1707, 0.6763, 0.6381], ["La", "1a", 0.1753, 0.3406, 0.9488], ["La", "1a", 0.3389, 0.6752, 0.9698], ["La", "1a", 0.497, 0.7013, 0.3037], ["La", "1a", 0.5022, 0.0086, 0.9674], ["La", "1a", 0.6756, 0.6463, 0.6429], ["La", "1a", 0.6785, 0.3342, 0.9497], ["La", "1a", 0.8353, 0.6769, 0.9687], ["Bi", "1a", 0.0075, 0.3419, 0.6424], ["Bi", "1a", 0.1725, 0.0029, 0.3022], ["Bi", "1a", 0.3326, 0.3637, 0.2845], ["Bi", "1a", 0.3371, 0.9797, 0.6652], ["Bi", "1a", 0.4979, 0.3438, 0.6406], ["Bi", "1a", 0.6719, 0.0012, 0.3021], ["Bi", "1a", 0.8397, 0.3643, 0.2864], ["Bi", "1a", 0.8373, 0.9808, 0.6658], ["O", "1a", 0.0431, 0.7497, 0.075], ["O", "1a", 0.0712, 0.3894, 0.3207], ["O", "1a", 0.1142, 0.9199, 0.6191], ["O", "1a", 0.1307, 0.5862, 0.8797], ["O", "1a", 0.2032, 0.7845, 0.38], ["O", "1a", 0.2105, 0.0909, 0.081], ["O", "1a", 0.2249, 0.3947, 0.698], ["O", "1a", 0.2651, 0.9378, 0.8766], ["O", "1a", 0.3168, 0.5698, 0.2473], ["O", "1a", 0.3748, 0.3883, 0.0794], ["O", "1a", 0.41, 0.7677, 0.7074], ["O", "1a", 0.4487, 0.9499, 0.2537], ["O", "1a", 0.4641, 0.5655, 0.5521], ["O", "1a", 0.4678, 0.2662, 0.8583], ["O", "1a", 0.5419, 0.7694, 0.0549], ["O", "1a", 0.5602, 0.0284, 0.7241], ["O", "1a", 0.6341, 0.57, 0.893], ["O", "1a", 0.6997, 0.0894, 0.085], ["O", "1a", 0.7083, 0.7828, 0.3913], ["O", "1a", 0.7279, 0.3929, 0.6945], ["O", "1a", 0.7726, 0.5709, 0.2477], ["O", "1a", 0.8247, 0.9386, 0.8773], ["O", "1a", 0.8486, 0.7691, 0.7063], ["O", "1a", 0.8874, 0.385, 0.0819], ["O", "1a", 0.9471, 0.9462, 0.2503], ["O", "1a", 0.9696, 0.2532, 0.8624], ["O", "1a", 0.9745, 0.5599, 0.5581]], "relaxed_in": "r²SCAN", "starting_structure": "a calculated one from the Materials Project"}, "values": {"electron_mass_mₑ": 1.2, "electron_masses_by_direction_mₑ": {"along a": 0.4, "at 13° from [01−1]": "over 50", "at 19° from [1−1−1]": "over 50"}, "electron_density_of_states_mass_mₑ": 4.6, "effective_density_of_conduction_states_at_300_K_per_cm3": 2.5e+20, "conduction_bottom_at": "zone-boundary point k = (0, 0.5, 0.5)", "distance_to_the_next_conduction_band_eV": 0.61, "hole_mass_mₑ": 2.3, "hole_masses_by_direction_mₑ": {"along a": 0.77, "at 2° from [01−1]": "over 50", "at 14° from [1−1−1]": "over 50"}, "hole_density_of_states_mass_mₑ": 6.0, "effective_density_of_valence_states_at_300_K_per_cm3": 3.7e+20, "valence_top_at": "zone-boundary point k = (0, 0, 0.5)", "distance_to_the_next_valence_band_eV": 0.47}, "ground_state": {"method": "r²SCAN", "program": "dft", "energy_above_hull_meV_per_atom": 3, "magnetic_order": "none"}, "notes_on_the_results": {"notes": ["Electrons, whose edge lies at the zone-boundary point k = (0, 0.5, 0.5): 0.40 mₑ along a, 450 at 13° from [01−1] and 840 at 19° from [1−1−1], with a harmonic mean of 1.21. Their density-of-states mass, with all bands and valleys, is 4.57 mₑ. At the edge's own wavevector, the next band lies 0.73 eV higher. Among the states within 0.1 eV of the edge, that vertical distance falls to about 0.61 eV.", "The valence band comes within 0.02 eV of its top at the zone-boundary point k = (0, 0.5, 0.5) too.", "Holes, whose edge lies at the zone-boundary point k = (0, 0, 0.5): 0.77 mₑ along a, 850 at 2° from [01−1] and 6100 at 14° from [1−1−1], with a harmonic mean of 2.32. Their band comes within 0.02 eV of that edge at the zone-boundary point k = (0, 0.5, 0.5), where the gap counts as direct. Their density-of-states mass, with all bands and valleys, is 5.97 mₑ. At the edge's own wavevector, the next band lies 0.61 eV lower. Among the states within 0.1 eV of the edge, that vertical distance falls to about 0.47 eV.", "The remaining notes are on the crystal's structure and ground state.", "The ground state's band edges weren't searched for again with spin–orbit coupling, so its gap with that may be too wide."]}, "run_times": {"this_property": ["r²SCAN single point with band energies, 7 runs (45 atoms, 12 k-points): from 19 s (bands at 1 k-point) to 6.4 min (bands at 320 k-points) on 16 vCPUs (AMD EPYC), summing to 26 min.", "BoltzTraP2, band interpolation and Boltzmann transport (45 atoms, 3 bands, 796 irreducible k-points): 16 s on 4 vCPUs (AMD EPYC).", "Together these used 7.0 vCPU-hours."]}}